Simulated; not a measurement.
{"formula": "FeNbO3F", "space_group": "P2_1/m", "property": "phonon spectrum", "method": {"name": "harmonic phonons by finite displacements in r²SCAN+U", "program": "The DFT code for the forces and phonopy 4.13 for the dynamical matrices, with our own scripts for the force constants, their interpolation and the sums", "known_error": "In our tests of r²SCAN on magnetic insulators, mostly with a U, the highest optical frequency at Γ, without any longitudinal shift, was typically 1% from the measured one and at worst 35% (17 crystals), and the entropy, which lacks the spins' part, up to 22% too low (4). Those tests had phonopy's usual interpolation, and not this one, which hasn't been tested against measurement. It's least sure for the softest sound waves, which it can make too stiff or too soft, and so for the displacements, above all in layers, chains or molecules."}, "notes": ["The force constants are from frozen waves at 8 distinct wavevectors, on a superlattice that is at least 7 Å across. One further wave was calculated apart, and the interpolation doesn't use it.", "Its magnetic state has less symmetry than its space group, as has any distortion that comes with it, which can split modes, and where it makes two kinds of one named point, the softer is listed.", "The LO–TO splitting is from Born charges and ε∞ found by perturbation theory with PBEsol+U, on the crystal as relaxed in PBEsol+U, with a U of 3.5 eV on Fe, so the longitudinal modes and the highest frequency are less sure than the rest.", "The optical frequencies at Γ are without the shift of the longitudinal modes.", "On a superlattice under 10 Å across the displacements may be off by 5% or more, since it has few of the long waves on which they rest.", "The sums over the modes are given whether or not the crystal survives to each temperature, and leave out anharmonicity, thermal expansion and the spins' part.", "An instability between the calculated wavevectors could be missed, as could a weak one to a uniform strain.", "The Debye temperature is that of a Debye spectrum with the same mean frequency, and can lie far from the usual one, which rests on the sound waves.", "Wavevectors q are in the reciprocal axes of the conventional cell.", "The remaining notes are on the crystal's structure and ground state.", "In our tests on oxides, the gap in r²SCAN with a U missed measured ones by 0.5 eV on average, and was about as often too wide as too narrow.", "r²SCAN+U can choose the wrong magnetic order, or give one to a crystal that really has none."], "structure": {"cell": {"a": 6.462, "b": 3.692, "c": 6.758, "beta": 111.6}, "sites": [["Fe", "2e", 0.1399, 0.25, 0.1978], ["Nb", "2e", 0.3297, 0.25, 0.78], ["O", "2e", 0.0936, 0.25, 0.8852], ["O", "2e", 0.1884, 0.25, 0.4995], ["O", "2e", 0.581, 0.25, 0.1406], ["F", "2e", 0.6473, 0.25, 0.7534]], "relaxed_in": "r²SCAN+U (U = 2.5 eV on Fe)", "starting_structure": "a calculated one from the Open Quantum Materials Database"}, "values": {"has_imaginary_modes": false, "highest_frequency_cm-1": 1005, "optical_frequencies_at_gamma_cm-1": [92, 107, 110, 137, 145, 146, 154, 178, 183, 205, 211, 220, 221, 240, 254, 256, 282, 291, 310, 352, 365, 381, 402, 407, 417, 451, 486, 572, 635, 676, 702, 903, 918], "highest_longitudinal_frequency_at_gamma_cm-1": 1000, "frequencies_at_zone_boundary_cm-1": {"q = (0, 0, 1/2)": [44, 47, 98, 101, 105, 107, 134, 141, 157, 176, 182, 184, 202, 212, 229, 239, 248, 260, 264, 284, 287, 289, 315, 348, 392, 401, 403, 426, 481, 493, 572, 676, 689, 736, 902, 1005], "q = (1/2, 0, 0)": [68, 78, 78, 78, 110, 123, 133, 137, 144, 162, 191, 194, 210, 218, 224, 228, 235, 241, 259, 288, 291, 304, 340, 366, 372, 387, 421, 448, 503, 540, 572, 665, 676, 715, 914, 934], "q = (1/2, 0, 1/2)": [72, 77, 91, 108, 118, 130, 137, 146, 158, 182, 187, 188, 214, 214, 222, 234, 235, 256, 276, 284, 295, 305, 309, 327, 384, 388, 423, 460, 466, 502, 572, 660, 676, 770, 926, 938], "q = (1/2, 1/2, 1/2)": [104, 104, 123, 123, 141, 141, 150, 150, 168, 168, 191, 191, 220, 220, 244, 244, 257, 257, 292, 292, 340, 340, 365, 365, 384, 384, 428, 428, 462, 462, 637, 637, 798, 798, 923, 923], "q = (1/2, 1/2, 0)": [104, 104, 115, 115, 124, 124, 152, 152, 170, 170, 173, 173, 206, 206, 246, 246, 257, 257, 332, 332, 350, 350, 359, 359, 383, 383, 421, 421, 462, 462, 635, 635, 794, 794, 918, 918], "q = (0, 1/2, 0)": [104, 104, 113, 113, 129, 129, 150, 150, 169, 169, 184, 184, 206, 206, 241, 241, 267, 267, 343, 343, 347, 347, 371, 371, 376, 376, 414, 414, 452, 452, 630, 630, 796, 796, 917, 917], "q = (0, 1/2, 1/2)": [108, 108, 120, 120, 144, 144, 155, 155, 172, 172, 184, 184, 205, 205, 245, 245, 262, 262, 315, 315, 345, 345, 368, 368, 377, 377, 418, 418, 454, 454, 632, 632, 797, 797, 925, 925]}, "dispersion_cm-1": {"(ζ, 0, 0)": {"ζ = 0": [0, 0, 0, 92, 107, 110, 137, 145, 154, 178, 183, 188, 205, 211, 220, 233, 240, 254, 256, 285, 291, 310, 352, 365, 381, 406, 407, 447, 486, 534, 572, 668, 676, 702, 918, 927], "ζ = 1/4*": [37, 42, 77, 88, 109, 110, 133, 140, 146, 178, 186, 199, 199, 215, 222, 231, 240, 245, 257, 284, 299, 305, 344, 367, 375, 395, 416, 448, 495, 537, 572, 666, 676, 709, 916, 931], "ζ = 1/2": [68, 78, 78, 78, 110, 123, 133, 137, 144, 162, 191, 194, 210, 218, 224, 228, 235, 241, 259, 288, 291, 304, 340, 366, 372, 387, 421, 448, 503, 540, 572, 665, 676, 715, 914, 934]}, "(0, ζ, 0)": {"ζ = 0": [0, 0, 0, 98, 107, 110, 137, 145, 146, 154, 178, 183, 211, 216, 221, 240, 254, 255, 282, 291, 309, 310, 352, 365, 381, 402, 407, 417, 451, 486, 635, 676, 702, 813, 903, 918], "ζ = 1/4*": [66, 74, 99, 119, 130, 133, 147, 149, 156, 177, 182, 186, 205, 227, 233, 246, 248, 252, 301, 324, 332, 350, 354, 367, 381, 385, 404, 405, 445, 460, 610, 676, 752, 810, 903, 925], "ζ = 1/2": [104, 104, 113, 113, 129, 129, 150, 150, 169, 169, 184, 184, 206, 206, 241, 241, 267, 267, 343, 343, 347, 347, 371, 371, 376, 376, 414, 414, 452, 452, 630, 630, 796, 796, 917, 917]}, "(0, 0, ζ)": {"ζ = 0": [0, 0, 0, 92, 107, 110, 137, 145, 146, 154, 183, 187, 205, 211, 220, 223, 240, 254, 256, 291, 298, 310, 353, 365, 381, 402, 407, 435, 484, 486, 572, 676, 682, 702, 918, 1000], "ζ = 1/4*": [28, 33, 92, 94, 106, 107, 126, 140, 155, 164, 178, 193, 199, 210, 213, 232, 251, 252, 261, 289, 299, 306, 333, 347, 385, 403, 407, 436, 480, 489, 572, 676, 684, 720, 910, 1003], "ζ = 1/2": [44, 47, 98, 101, 105, 107, 134, 141, 157, 176, 182, 184, 202, 212, 229, 239, 248, 260, 264, 284, 287, 289, 315, 348, 392, 401, 403, 426, 481, 493, 572, 676, 689, 736, 902, 1005]}}, "density_of_states": {"bin_width_cm-1": 100, "percent_of_modes": [5, 29, 20, 18, 11, 1, 5, 5, 0, 5, 0]}, "mean_frequency_cm-1": 338, "mean_frequency_by_element_cm-1": {"Fe": 180, "Nb": 272, "O": 436, "F": 271}, "debye_temperature_of_the_mean_frequency_K": 649, "widest_gap_cm-1": 85, "branch_groups": [{"branches": 30, "range_cm-1": [0, 540], "kinetic_energy_percent": {"O": 42, "Fe": 20, "F": 20, "Nb": 18}}, {"branches": 4, "range_cm-1": [572, 813], "kinetic_energy_percent": {"O": 88}}, {"branches": 2, "range_cm-1": [898, 1005], "kinetic_energy_percent": {"O": 92}}], "zero_point_energy_meV_per_atom": 63.0, "vibrational_free_energy_meV_per_atom": {"50 K": 63, "100 K": 61, "200 K": 51, "298 K": 33, "600 K": -59, "1000 K": -237}, "vibrational_entropy_J_per_K_mol_atoms": {"50 K": 1.2, "100 K": 5.3, "200 K": 14.1, "298 K": 21.2, "600 K": 36.4, "1000 K": 48.5}, "isochoric_heat_capacity_J_per_K_mol_atoms": {"50 K": 3.1, "100 K": 9.0, "200 K": 16.2, "298 K": 19.6, "600 K": 23.2, "1000 K": 24.3}, "isochoric_specific_heat_at_298_K_J_per_g_K": 0.545, "mean_on_site_force_constant_N_per_m": {"Fe": 143, "Nb": 606, "O": 238, "F": 97}, "rms_displacement_along_one_axis_at_298_K_Å": {"Fe": 0.092, "Nb": 0.063, "O": 0.091, "F": 0.101}, "rms_displacement_along_one_axis_at_0_K_Å": {"Fe": 0.047, "Nb": 0.032, "O": 0.059, "F": 0.063}, "rms_displacement_by_axis_at_298_K_Å": {"Fe": {"a": 0.097, "b": 0.104, "c": 0.068}, "Nb": {"a": 0.067, "b": 0.056, "c": 0.064}, "O": {"a": 0.098, "b": 0.095, "c": 0.081}, "F": {"a": 0.078, "b": 0.102, "c": 0.111}}}, "ground_state": {"method": "r²SCAN+U", "program": "dft", "energy_above_hull_meV_per_atom": 26, "magnetic_order": "antiferromagnetic"}, "notes_on_the_results": {"notes": ["For the interpolation, each force constant, apart from the dipoles' part, which is summed by Ewald's method, is shared among its pair's periodic images, with weights that fall as the seventh power of their distance, and the shares are then adjusted to meet Born and Huang's conditions of rotational invariance and zero stress. That leaves the modes at the superlattice's own wavevectors as they were calculated.", "Calculated apart, the lowest mode is 44 cm⁻¹ at q = (0, 1/6, 0), where the interpolation gives 45.", "The zone's boundary is listed only where a wave doubles the cell. The softest mode there has 45% of its kinetic energy on Nb, 32% on Fe and 16% on O, and moves the atoms mostly along a.", "The forces are those of its calculated antiferromagnetic order at 0 K.", "The dispersion's lines are in the reciprocal axes of the conventional cell, and run from Γ up to the wave that doubles the primitive cell. A point with * is interpolated, which is least sure for the lowest branches, and can make a real mode imaginary, or an imaginary one real. At ζ = 0 the longitudinal modes have their shift for that direction. On a superlattice under 10 Å across, a low mode with * can be off by half or more, as one was in our test of HfVGe. The moments make some equivalent directions unlike. Each line is only one of those, and its indices don't say which.", "The remaining notes are on the crystal's structure and ground state.", "The crystal's relaxation began in space group P-1 with 12 atoms in the primitive cell, and ended within 0.03 Å of the higher symmetry of space group P2_1/m."]}, "run_times": {"this_property": ["r²SCAN+U single point, 182 runs (spin-polarised): from 11 s (24 atoms, 72 k-points) to 5.4 min (144 atoms, 12 k-points) on 16 vCPUs, summing to 4.6 h.", "PBEsol+U single point, 2 runs (24 atoms, 36 k-points, spin-polarised): 5 to 9 s each on 16 vCPUs.", "PBEsol+U single point, 2 runs (24 atoms, 20 k-points, spin-polarised, light settings): 15 s each on 4 vCPUs (Intel Xeon).", "PBEsol+U search for the lowest filling of the orbitals, 2 runs (24 atoms, 8 k-points, spin-polarised, light settings): 22 s to 1.9 min each on 4 vCPUs (Intel Xeon).", "PBEsol+U relaxation, 2 runs (24 atoms, spin-polarised): 34 s (144 k-points, 2 steps) and 47 s (36 k-points, 9 steps) on 16 vCPUs (Intel Xeon).", "PBEsol+U single point with band energies, 2 runs (24 atoms, 144 k-points, spin-polarised): 15 s (bands at 64 k-points) and 67 s (bands at 141 k-points) on 16 vCPUs.", "PBEsol+U DFPT permittivity and Born charges with their ground state (24 atoms, 48 k-points, 192-point k-mesh for the field's response in a reduced basis, spin-polarised): 4.6 min on 32 vCPUs (Intel Xeon).", "phonopy, phonon spectrum and thermal properties from given force constants (12 atoms): 17 s on 4 vCPUs (Intel Xeon).", "phonopy, phonon spectrum and thermal properties from given force constants (12 atoms): 53 s on 1 vCPU (Intel Xeon).", "phonopy, phonon density of states from given force constants (12 atoms): 22 s on 1 vCPU (Intel Xeon).", "phonopy, phonon dispersion from given force constants (12 atoms): 1 s on 1 vCPU (Intel Xeon).", "Together these used 77 vCPU-hours."]}}